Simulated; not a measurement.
{"step": "SiH4* → SiH3* + H*", "covered_by": "Si*, 18 in the cell, or 16.1 a nm²", "face": "CoSi₂(111)", "about": "Part of a network of reactions for the thermal atomic layer deposition of CoSi2 on itself. The slab was cut from the crystal at rev-vdW-DF2's lattice (a = 5.349 Å), and is 10.7 Å thick, with its lowest 50% of atoms held and Si outermost. In rev-vdW-DF2 it had the lowest surface energy of 18 endings of 9 low-index faces that aren't polar, each in its smallest cell, at chemical potentials midway between those of the film's equilibria with its two neighbouring solids. In rev-vdW-DF2's tests of this slab with Cl, CO and an adatom, a finer k-mesh than the energies' moved an energy of adsorption by up to 0.02 eV (1.6%), a wider cell (where the site was the same) by 0.01 eV (1.2%), and more held layers by 0.09 eV (7.5%), where the percentages are of those energies' mean size.", "method": "Plane-wave PAW DFT in our DFT code. rev-vdW-DF2 made the structures and vibrations, from starts that learned potentials proposed, and r²SCAN+rVV10, optB88-vdW and RPBE are single points on those structures. optB88-vdW is close kin to rev-vdW-DF2, so their agreement shows little. RPBE has no dispersion, so it binds large fragments too weakly, to the slab and to each other. A star marks what is adsorbed. Energies are electronic, with no zero-point energy unless they say so. PET-MAD ran with D3 dispersion. The slab is Co36Si72, with its lowest 54 atoms held, in a cell of 1.12 nm² by 30 Å, with a dipole correction. Its k-mesh is 2×2 shifted for structures and 3×3 shifted for energies, which are extrapolated from a Gaussian smearing of 0.2 eV. Each energy had a search for lower electronic states. rev-vdW-DF2's also tested for a magnet, and the other methods have spin only where it found one. In a bond or a structure the slab's atoms are marked (s) and the layer's (l), and z is from the slab's highest atom under the layer alone. Atoms count as bonded within 1.22 times the sum of their covalent radii plus 0.1 Å, and hollows of different stacking aren't told apart. Wavenumbers are with the slab held still, so by the reduced mass the stretch of a bond to one of its atoms is too low, by up to about half where that atom is much the lighter. The layer is held still too, so the stretch of a heavy atom's bond to one of its light atoms can be several times too low. The layer serves as the surface. Its atoms stay near their places in the lowest arrangement found in which all touch the slab, and none of the slab's moves by over about 1.8 Å. Each energy is taken against that layer alone. Whatever the equation names is added to the whole layer. Whether such a layer would form, or last at a process's temperature, isn't tested here. Each reactant and product is at its lowest found, in a cell of its own with the whole layer. But SiH4* was sought by landing the free molecule, so a lower form may lie behind a barrier. A path may pass through such a form, and the values still count from the given one.", "the_layer_alone_in_rev-vdW-DF2": {"copies_by_their_bonds": {"Si to 1 Si": 9, "Si to 1 Co and 3 Si": 9}, "contacts_of_bonding_length_between_copies": {"Si–Si": 27}}, "search": "The learned potential PET-MAD began 18 scans and 40 guesses with the bonds half made, and refined the lowest. DFT tried 2 of its lowest paths, and a lower one may exist. Moves between sites are taken to be faster than the step.", "known_errors": ["Against 15 barriers of small molecules on Ru, Rh, Ir and NiAl, derived from measurements (three are those of functionals that match molecular beams, one of them RPBE), the mean absolute error was 0.41 eV (46% of the mean size) in rev-vdW-DF2, 0.50 (55%) in r²SCAN+rVV10, 0.35 (39%) in optB88-vdW and 0.16 (18%) in RPBE. On average rev-vdW-DF2 put the 7 from the gas 0.56 eV (77%) too low, the 5 splittings on the surface 0.29 eV (31%) too low and the 3 recombinations 0.28 eV (22%) too high. In rev-vdW-DF2, 29 differences between them of over 0.2 eV (0.87 on average) were 58% off, and 86% had the right sign. So rev-vdW-DF2 missed our pass mark (0.2 eV and 25%, with differences under 50% off and 85% right in sign). RPBE met it. Trends between faces are barely tested. No measured case had a halogen, a precursor or a large ligand, or was on Mo or a silicide.", "That check is of clean faces. Among spectators only two values were checked, water's binding among O on Ru and CO's barrier to burning among O on Rh (with 0.44 of a layer, against the measured 0.5), and the mean absolute error was 0.18 eV (20% of the mean size) in rev-vdW-DF2, 0.33 (37%) in r²SCAN+rVV10, 0.18 (21%) in optB88-vdW and 0.27 (30%) in RPBE. These are too few for a pass.", "A lower arrangement may exist. A fragment that is no step's reactant has seldom had such a start.", "Of 161 random states and tops on covered faces, a search twice as long from another seed found one lower by over 0.1 eV for 29 (18%), by 1.12 eV at most, and only a higher one for 25. It found one for 1 of the 2 that had none.", "In 14 random cases with no spin in the narrower cells, VASP's r²SCAN+rVV10 gave the saddles' heights over their two ends within 0.008 eV of this program's on average (1.0% of their mean size), and 0.04 eV at worst."], "outcome": "The top is a saddle that was converged on DFT's forces, with a negative curvature along its mode. DFT relaxations from its two sides gave the structures before and after it. Those could stop at 0.05 eV/Å, so either may be a shelf and no true minimum.", "top_above_the_reactants_eV": {"covered": {"rev-vdW-DF2": 0.62, "r²SCAN+rVV10": 0.54, "optB88-vdW": 0.7, "RPBE": 0.76, "range": "0.22 eV, 34% of their mean size (0.16 eV without RPBE)"}}, "top_above_the_free_molecule_eV": {"covered": {"rev-vdW-DF2": 0.43, "r²SCAN+rVV10": 0.34, "optB88-vdW": 0.46, "RPBE": 0.86, "range": "0.52 eV, 100% of their mean size (0.12 eV without RPBE)", "signs": "agree"}}, "top_above_the_products_eV": {"covered": {"rev-vdW-DF2": 1.52, "r²SCAN+rVV10": 1.68, "optB88-vdW": 1.59, "RPBE": 1.52, "range": "0.16 eV, 10% of their mean size (0.16 eV without RPBE)"}}, "reaction_energy_eV": {"covered": {"rev-vdW-DF2": -0.9, "r²SCAN+rVV10": -1.14, "optB88-vdW": -0.9, "RPBE": -0.77, "range": "0.37 eV, 40% of their mean size (0.24 eV without RPBE)", "signs": "agree"}, "clean": {"rev-vdW-DF2": -1.02, "r²SCAN+rVV10": -1.31, "optB88-vdW": -0.86, "RPBE": -0.82}}, "rates": {"about": "By transition-state theory, at kT/h over the highest in free energy of the top and the two sides, with no tunnelling, diffusion or count of equivalent paths. Where two fragments meet, a constant is per site, and is to be multiplied by both coverages. The adsorbate's atoms vibrate harmonically on a rigid slab, with imaginary modes and those under 50 cm⁻¹ raised to that, which understates the entropy of what is loosely bound. They leave out the layer's own vibrations and the entropy of its arrangements.", "°C": [200, 300, 400], "forward": {"rev-vdW-DF2_zero_point_change_to_the_top_eV": -0.09, "rev-vdW-DF2_prefactor_over_the_top_at_300_°C_per_s": "1.7e+11", "log10_rate_constant_per_s": {"rev-vdW-DF2": [5.5, 6.5, 7.2], "r²SCAN+rVV10": [6.5, 7.3, 7.9], "optB88-vdW": [4.8, 5.9, 6.7], "RPBE": [4.1, 5.4, 6.2], "range": [2.4, 1.9, 1.7], "range_without_RPBE": [1.7, 1.4, 1.2]}}, "backward": {"rev-vdW-DF2_zero_point_change_to_the_top_eV": -0.08, "rev-vdW-DF2_prefactor_over_the_top_at_300_°C_per_s": "2.9e+12", "log10_rate_constant_per_s": {"rev-vdW-DF2": [-2.9, -0.2, 1.7], "r²SCAN+rVV10": [-4.5, -1.5, 0.6], "optB88-vdW": [-3.6, -0.8, 1.2], "RPBE": [-2.9, -0.2, 1.7], "range": [1.6, 1.3, 1.1], "range_without_RPBE": [1.6, 1.3, 1.1]}}, "from_the_gas": {"about": "Of an ideal gas that is trapped at every collision, and then either leaves or takes this step, on 15 sites a nm².", "collisions_per_site_and_s_at_10_Pa": [14000.0, 13000.0, 12000.0], "log10_chance_per_collision": {"rev-vdW-DF2": [-6.3, -5.5, -4.8], "r²SCAN+rVV10": [-5.3, -4.7, -4.2], "optB88-vdW": [-6.6, -5.7, -5.1], "RPBE": [-10.9, -9.3, -8.1], "range": [5.6, 4.6, 3.9], "range_without_RPBE": [1.3, 1.0, 0.9]}}}, "in_rev-vdW-DF2": {"apart": {"SiH4*": "no bond to the slab", "H*": "H to 1 Si", "SiH3*": "Si to 1 Si"}, "along_the_path": {"before": {"eV_against_the_top_on_the_structures_mesh": -0.61, "parting_Si1–H3_Å": 1.49, "bonded": "no bond to the slab"}, "top": {"eV_against_the_top_on_the_structures_mesh": 0.0, "parting_Si1–H3_Å": 1.76, "bonded": "Si to 1 Si; H to 1 Si"}, "after": {"eV_against_the_top_on_the_structures_mesh": -1.45, "parting_Si1–H3_Å": 3.82, "bonded": "Si to 1 Si; H to 1 Si"}}, "at_the_top": {"bonds_to_the_slab_Å": {"Si1–Si(l)": [2.73], "H3–Si(l)": [1.76]}, "own_bonds_Å": {"Si1–H2": 1.5, "Si1–H3": 1.76, "Si1–H4": 1.49, "Si1–H5": 1.5}, "bader_charge_e": -0.18, "bader_charges_e": {"Si1": 2.19, "H2": -0.62, "H3": -0.47, "H4": -0.64, "H5": -0.63}, "work_function_eV": {"the_layer_alone": 5.13, "with_it": 4.98}, "wavenumbers_cm-1": "605i 53 111 189 214 371 495 707 809 863 930 1145 2076 2084 2149", "structure_Å": "Si1 0.00 0.00 4.98; H2 1.06 -0.62 5.84; H3 1.31 0.28 3.84; H4 -0.35 1.32 5.57; H5 -1.14 -0.97 5.07; Si(l) -1.16 0.53 2.56; Si(l) 2.45 0.54 2.52"}}, "notes": ["SiH4* is taken as it lands from the gas, with no full bond from its Si to the slab. A form with one may be much lower, and may be the one in which it lands on another face.", "On the clean face, the Si–H distance is already 2.01 Å in the minimum before the saddle, which is past what counts as a bond. ", "The two faces' tops are bound in unlike ways, so their difference includes a change of path.", "Where a top lies below the reactants or the products, the barrier is only the rise to the higher of those.", "In RPBE the reactant lies above the free molecule at this structure, so barriers and rates from that state mean little there."], "run_times": ["a search for a fragment's layers with the learned potential PET-MAD (134 atoms): 4,875 s on 16 vCPUs (AMD EPYC).", "anneals by molecular dynamics, and relaxations with a learned potential, and not DFT (126 atoms): 145 s on one shared H100.", "relaxations with a learned potential, and not DFT (126 atoms): 2 s on one shared H100.", "rev-vdW-DF2 relaxation of a slab in our DFT code, 2 runs (126 atoms): 55 to 87 s each on 16 vCPUs (AMD EPYC).", "rev-vdW-DF2 single point on a slab in our DFT code, with a search for lower electronic states, 4 runs (126 to 131 atoms): 33 to 473 s each on 16 vCPUs (AMD EPYC).", "a search for a fragment's poses with the learned potential PET-MAD (131 atoms): 323 s on 16 vCPUs (Intel Xeon).", "a search for a step's saddles with the learned potential PET-MAD (131 atoms): 1,456 s on 16 vCPUs (AMD EPYC).", "rev-vdW-DF2 search for a saddle and its ends in our DFT code, with the learned potential PET-MAD choosing the steps (131 atoms): 1,000 s on 16 vCPUs (Intel Xeon).", "r²SCAN+rVV10 single point on a slab in our DFT code, with a search for lower electronic states, 2 runs (126 to 131 atoms): 202 to 220 s each on 16 vCPUs (AMD EPYC).", "optB88-vdW single point on a slab in our DFT code, with a search for lower electronic states, 2 runs (126 to 131 atoms): 43 to 64 s each on 16 vCPUs (AMD EPYC).", "RPBE single point on a slab in our DFT code, with a search for lower electronic states, 2 runs (126 to 131 atoms): 60 to 172 s each on 16 vCPUs (AMD EPYC, Intel Xeon).", "rev-vdW-DF2 force constants of an adsorbate by finite differences in our DFT code (131 atoms): 593 s on 16 vCPUs (AMD EPYC)."]}